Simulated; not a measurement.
{"formula": "HfVI6", "space_group": "P-31m", "property": "Bader charges", "method": {"name": "r²SCAN+U+rVV10 (U = 1 eV on V), with Bader's analysis of the density", "program": "our DFT code", "known_error": "In our tests on over 100 crystals, our DFT code's and VASP's mean charges of an element differed by 0.01 e in the median, and by about 0.3 e at most, in perchlorates, where our DFT code's match a calculation with all the electrons."}, "notes": ["A Bader charge is not an oxidation state: in a salt it's usually smaller, and in an alloy it also counts how the atoms share the space.", "Our own script averages the atoms' charges, and gives any maximum of the density on a bond between two like atoms of a non-metal or metalloid to those atoms.", "The values leave out spin–orbit coupling.", "The remaining notes are on the crystal's structure and ground state.", "In our tests on five chlorides and bromides, the gap in r²SCAN with a U was up to 1.5 eV too narrow.", "r²SCAN+U+rVV10 can choose the wrong magnetic order, or give one to a crystal that really has none."], "structure": {"cell": {"a": 7.179, "c": 6.748}, "sites": [["Hf", "1a", 0, 0, 0], ["V", "1b", 0, 0, 0.5], ["I", "6k", 0.3186, 0, 0.2497]], "relaxed_in": "r²SCAN+U+rVV10 (U = 1 eV on V)", "starting_structure": "a calculated one, made by putting other elements into a structure from the Materials Project or the Crystallography Open Database and relaxing it with the learned potential PET-OMat"}, "values": {"mean_charges_e": {"Hf": 2.05, "V": 1.22, "I": -0.54}, "mean_basin_volumes_Å3": {"Hf": 13.9, "V": 12.8, "I": 45.6}}, "ground_state": {"method": "r²SCAN+U+rVV10", "program": "our DFT code", "energy_above_hull_meV_per_atom": 1, "magnetic_order": "antiferromagnetic"}, "run_times": {"this_property": ["Our DFT code, r²SCAN+U+rVV10 single point with Bader charges (16 atoms, 75 k-points, spin-polarised): 58 s on 16 vCPUs (Intel Xeon)."]}}